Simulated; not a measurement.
{"formula": "CsHgF4", "space_group": "C2/c", "property": "refractive index and optical absorption", "method": {"name": "r²SCAN by independent particles, moved to HSE06's gap, without excitons, local fields, phonons or spin–orbit coupling", "program": "dft", "known_error": "We have no test on magnets, and in our tests on 54 other crystals with direct gaps over 1.2 eV, it missed the refractive index measured below the gap by 3% on average."}, "notes": ["The onsets share the error of HSE06's gap. We have no test on such magnets, and in our tests on 44 magnetic insulators of 3d metals HSE06 missed the measured gap by 0.7 eV on average.", "The remaining notes are on the crystal's structure and ground state.", "r²SCAN can choose the wrong magnetic order, or give one to a crystal that really has none."], "caution": "Some of these results are doubtful; see the notes after them.", "values": {"refractive_index_at_long_wavelengths": 1.7, "electronic_permittivity": 2.89, "refractive_index_at_589_nm": 1.89, "refractive_index_at_589_nm_by_polarisation": {"nearly perpendicular to the ab plane": 1.51, "at 4° from a": 2.02, "along b": 2.1}, "birefringence_at_long_wavelengths": 0.313, "birefringence_at_589_nm": 0.598, "abbe_number": null, "onset_of_direct_absorption_at_1_per_μm_eV": 2.36, "onset_above_band_gap_eV": 0.02, "onset_of_direct_absorption_at_10_per_μm_eV": 2.36, "direct_absorption_at_589_nm_per_μm": 0, "efficiency_of_an_ideal_solar_cell_0.5_μm_thick_by_direct_absorption_percent": 4.1}, "structure": {"cell": {"a": 8.493, "b": 10.982, "c": 6.352, "beta": 124.62}, "sites": [["Cs", "4e", 0, 0.1309, 0.25], ["Hg", "4e", 0, 0.597, 0.25], ["F", "8f", 0.1582, 0.2727, 0.7214], ["F", "8f", 0.1713, 0.4676, 0.2358]], "relaxed_in": "r²SCAN", "starting_structure": "a calculated one from the Alexandria database"}, "ground_state": {"method": "r²SCAN", "program": "dft", "energy_above_hull_meV_per_atom": 13, "magnetic_order": "antiferromagnetic"}, "notes_on_the_results": {"notes": ["Every transition is moved up by 1.31 eV, which makes the least direct gap 2.36 eV, as in HSE06. The band gap in HSE06 is 2.34 eV, and without phonons nothing is absorbed between the two.", "The transition across r²SCAN's least direct gap is weak: its Kane energy 2|p|²/m is 0.05 eV, as a mean over polarisations. Several states lie at each end, and the Kane energy is summed over those at one end. The first transition at that point whose mean Kane energy is 1 eV or more lies 2.64 eV higher. But absorption is strong just above that gap, so the transition across the least direct gap doesn't describe the edge.", "The polarisations' onsets lie close together: their spread, from where one reaches 1 per μm to where all do, is 0.01 eV.", "Up to 9 eV, the mean ε₂, smoothed by 0.1 eV, has peaks of 2.3 at 4.2 eV, 6.7 at 5.0 eV, 0.19 at 5.8 eV and 1.1 at 8.2 eV.", "The mean index doesn't rise from 656 nm to 486, where it is 1.81 and 1.34, so it has no Abbe number.", "Sunlight (AM1.5G) offers 8.4 mA/cm² above the band gap of 2.34 eV, of which a film 500 nm thick on a mirror, with no reflection at its front, absorbs 2.3. With only the radiative loss of a perfect absorber with that gap, a film's efficiency would be 4.1%. That is as uncertain as the absorption near the edge.", "The shift exceeds the gap that it corrects, so the strength of the absorption near the edge is uncertain. Where that absorption is strong, the index is uncertain too, even at long wavelengths. In a magnet one shift for all transitions is crude, and those within an ion's own shell, which colour many such crystals, are missing. If p, d or f levels of Hg form a band edge, spin–orbit coupling mixes them, which can brighten a weak or forbidden transition, though not one that parity forbids.", "The remaining notes are on the crystal's structure and ground state.", "The crystal lies 13 meV per atom above another structure of this formula, one from Alexandria in space group C2/c too but with its atoms arranged differently.", "At its size, the gap in r²SCAN is typically 20 to 40% too narrow, by our tests, and can be under half the real one."]}, "run_times": {"this_property": ["HSE06 single point with band energies (24 atoms, 20 k-points, bands at 9 k-points, spin-polarised): 1.7 min on 16 vCPUs (Intel Xeon).", "r²SCAN single point with independent-particle optics (24 atoms, 80 k-points, 40-point k-mesh for the optics, 208 bands, k·p interpolation between the k-points, spin-polarised): 96 s on 16 vCPUs (Intel Xeon).", "r²SCAN single point with independent-particle optics (24 atoms, 80 k-points, 1 k-point for the optics, 34 empty bands, spin-polarised): 84 s on 16 vCPUs (Intel Xeon).", "Together these used 75 vCPU-minutes."]}}